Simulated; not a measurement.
{"formula": "Sr4AlIrO8", "space_group": "P2_1/c", "property": "relaxed structure and formation energy", "method": {"name": "r²SCAN", "program": "our DFT code", "known_error": "On oxides and halides in our tests, it missed measured formation enthalpies by 0.07 eV per atom and volumes by 1% on average. Its competing phases and elements may have used any of our builds. Put on one zero, their energies agreed within 0.13 meV per atom in nine of ten, but about one magnetic run in fifty ended in another state."}, "notes": ["A learned potential took the relaxation's first steps, and DFT finished it. No distortion of lower symmetry was looked for, except any that an order of spins or orbitals brings, so the crystal may be unstable against one.", "The values with spin–orbit coupling rest on a further run, with no atom moved and the spins started along c. All the others leave it out. In our tests on six compounds, our DFT code and VASP differed by 0.01 eV per atom on average in the coupling's effect on the formation energy.", "The hull is built from a list of measured and predicted phases of these elements, in the same method. Most of those were relaxed by a learned potential and then loosely by DFT, which in a few left the potential's cell as it was.", "In our tests the cohesive energies of 22 transition metals missed by 0.4 eV per atom on average, and a compound carries its elements' errors in proportion.", "The states at the Fermi level are averaged over about 0.1 eV.", "A label such as Sr1 counts that element's sites, in the structure's order.", "The formation energy is relative to fcc Sr (ferromagnetic in r²SCAN, unlike the real metal; the moments lower that metal by about 8 meV per Sr atom), fcc Al, fcc Ir and O₂ molecules.", "Our list of phases has no other structure of this formula, so none was compared.", "Without a U, r²SCAN can turn an insulating oxide or halide with moments into a metal.", "The magnetic orders were compared without spin–orbit coupling, which is strong on Ir, and can change which is lowest.", "r²SCAN can give a metal moments that are too large, or that the real one lacks, and can choose the wrong order."], "caution": "Some of these results are doubtful; see the notes after them.", "values": {"formation_energy_eV_per_atom": -2.638, "energy_above_hull_meV_per_atom": 5, "cohesive_energy_eV_per_atom": 5.54, "band_gap_eV": 0.0, "states_at_fermi_level_per_eV_per_atom": 0.19, "unenhanced_sommerfeld_coefficient_mJ_per_K2_per_mol_of_atoms": 0.44, "density_g_per_cm3": 5.81, "volume_Å3_per_atom": 14.25, "magnetic_order": "ferromagnetic", "kind_of_order_is_decided_in_this_method": false, "net_moment_μB_per_formula_unit": 2.0, "formation_energy_with_spin_orbit_eV_per_atom": -2.648, "band_gap_with_spin_orbit_eV": 0.0, "states_at_fermi_level_with_spin_orbit_per_eV_per_atom": 0.14, "dimensions_of_bonding": 3, "is_polar": false, "nearest_neighbours_Å": {"Al–O": 1.74, "Ir–O": 1.92, "Sr–O": 2.38}, "neighbours": {"Sr1": "8 O at 2.39 to 2.89 Å [1 more O at 3.14 Å]", "Sr2": "7 O at 2.38 to 2.84 Å [1 more O at 3.32 Å]", "Sr3": "11 O at 2.60 to 3.13 Å", "Sr4": "6 O at 2.38 to 2.57 Å [2 more O at 3.43 to 3.53 Å]", "Al": "4 O at 1.74 to 1.80 Å [AlO₄ tetrahedron, angles 106 to 118°]", "Ir": "6 O at 1.92 to 2.05 Å [IrO₆ octahedron]", "O1": "2 Ir at 2.00 Å (173° apart) and 4 Sr at 2.56 to 3.10 Å", "O2": "1 Al at 1.80 Å, 1 Ir at 2.05 Å (Al–O–Ir 159°) and 4 Sr (2 at 2.53 to 2.63 and 2 at 3.12 to 3.14 Å)", "O3": "1 Al at 1.77 Å and 4 Sr at 2.52 to 2.84 Å", "O4 and O8": "1 Al at 1.74 to 1.75 Å and 3 Sr at 2.38 to 2.60 Å", "O5, O6 and O7": "1 Ir at 1.92 to 1.94 Å and 5 Sr at 2.41 to 3.13 Å"}, "shortest_distances_of_other_pairs_Å": {"Sr–Al": 3.24, "Sr–Ir": 3.27, "Sr–Sr": 3.38, "Al–Ir": 3.79, "Ir–Ir": 3.99}, "lowest_mixture_of_other_formulas": [{"formula": "Sr6AlIr2O12", "space_group": "C2/m", "share_of_atoms": 0.5, "formation_energy_eV_per_atom": -2.506, "structure_is_by_analogy": true}, {"formula": "Sr3IrO6", "space_group": "P1", "share_of_atoms": 0.238, "formation_energy_eV_per_atom": -2.306, "structure_is_by_analogy": true}, {"formula": "Sr10Al6O19", "space_group": "C2/c", "share_of_atoms": 0.227, "formation_energy_eV_per_atom": -3.199, "structure_is_from": "the Materials Project"}, {"formula": "Sr3Al4O9", "space_group": "P-1", "share_of_atoms": 0.035, "formation_energy_eV_per_atom": -3.296, "structure_is_by_analogy": true}], "energy_above_that_mixture_meV_per_atom": 5}, "structure": {"cell": {"a": 7.153, "b": 5.722, "c": 19.666, "beta": 97.64}, "sites": [["Sr", "4e", 0.0047, 0.2454, 0.3634], ["Sr", "4e", 0.2102, 0.224, 0.5482], ["Sr", "4e", 0.3795, 0.7251, 0.7873], ["Sr", "4e", 0.4741, 0.7504, 0.5989], ["Al", "4e", 0.2351, 0.7112, 0.4424], ["Ir", "4e", 0.1467, 0.2439, 0.7104], ["O", "4e", 0.0047, 0.0018, 0.7557], ["O", "4e", 0.0484, 0.7094, 0.8755], ["O", "4e", 0.1639, 0.7041, 0.0217], ["O", "4e", 0.254, 0.0938, 0.9426], ["O", "4e", 0.2853, 0.0257, 0.1652], ["O", "4e", 0.2922, -0.0007, 0.6766], ["O", "4e", 0.3308, 0.2323, 0.2912], ["O", "4e", 0.4408, 0.6647, 0.9197]], "relaxed_in": "r²SCAN", "before_relaxation": {"source": "a guess, made by putting other elements into another crystal's structure, and relaxing or resizing it with learned potentials", "space_group": "P2_1/c", "cell": {"a": 7.146, "b": 5.749, "c": 19.653, "beta": 97.35}, "sites": [["Sr", "4e", 0.0078, 0.2439, 0.3639], ["Sr", "4e", 0.2104, 0.2239, 0.549], ["Sr", "4e", 0.3784, 0.7236, 0.7862], ["Sr", "4e", 0.4732, 0.7499, 0.5993], ["Al", "4e", 0.2369, 0.7117, 0.4422], ["Ir", "4e", 0.1428, 0.2441, 0.711], ["O", "4e", 0.006, 0.0001, 0.7555], ["O", "4e", 0.0502, 0.7083, 0.8756], ["O", "4e", 0.1657, 0.7008, 0.0214], ["O", "4e", 0.2557, 0.0922, 0.9431], ["O", "4e", 0.2811, 0.0271, 0.1656], ["O", "4e", 0.2893, 0.0034, 0.6763], ["O", "4e", 0.3334, 0.2324, 0.2908], ["O", "4e", 0.442, 0.6642, 0.9182]]}}, "notes_on_the_results": {"notes": ["Through its 6 to 11 O, each Sr shares faces with 3 to 7 Sr and 0 to 4 Ir, edges with 2 to 3 Sr, 0 to 1 Al and 0 to 1 Ir, and corners with 3 to 10 Sr, 0 to 3 Al and 0 to 3 Ir. Through its 4 O, Al shares edges with 2 Sr, and corners with 9 Sr and 1 Ir. Through its 6 O, Ir shares faces with 7 Sr, an edge with 1 Sr, and corners with 3 Sr, 1 Al and 2 Ir (Ir–O–Ir 173°).", "The relaxed crystal is itself among the listed phases, one built by analogy with a form of Sr₄AlNbO₈.", "The magnetic order is undecided, since the lowest states are too close to rank with confidence.", "Its Fermi level lies about 0.8 eV below a gap of about 1.7 eV, with 8 holes between them for every 56 atoms.", "By the formula's charges, its Ir has four 5d electrons, and in an octahedron spin–orbit coupling usually leaves such an ion with no moment (J = 0). So the real crystal may well have no moments on Ir, and no order of them. In our tests K₂OsBr₆ and Ba₂YIrO₆ kept their moments even with the coupling, though both are really non-magnetic (Warzanowski et al., doi:10.1103/PhysRevB.108.125120, 2023; and Hammerath et al., arXiv:1707.06027, 2017)."]}, "run_times": {"relaxation_and_ground_state": ["The learned potential PET-MAD, first guess at the structure, which DFT may not use (56 atoms): 27 s on 4 vCPUs (AMD EPYC).", "Our DFT code, r²SCAN single point, 28 runs: from 17 s (56 atoms, 40 k-points, light settings) to 4.0 min (56 atoms, 120 k-points, spin-polarised) on 16 vCPUs (AMD EPYC), summing to 42 min.", "Our DFT code, r²SCAN relaxation, 8 runs (spin-polarised): from 1.7 min (56 atoms, 60 k-points, 6 steps) to 7.2 min (112 atoms, 16 k-points, 8 steps) on 16 vCPUs, summing to 26 min.", "Our DFT code, r²SCAN single point with band energies, 2 runs (56 atoms, 120 k-points, spin-polarised): 2.2 min (bands at 36 k-points) and 3.7 min (bands at 124 k-points) on 16 vCPUs (AMD EPYC).", "Our DFT code, r²SCAN single point with density of states (56 atoms, 24 k-points, 192-point k-mesh for the density of states, spin-polarised): 85 s on 16 vCPUs (AMD EPYC).", "Our DFT code, r²SCAN+SOC single point with density of states (56 atoms, 24 k-points, 192-point k-mesh for the density of states): 5.6 min on 16 vCPUs (AMD EPYC).", "Together these used 22 vCPU-hours."]}}